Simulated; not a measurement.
{"formula": "MgInSi", "space_group": "P2_1/m", "property": "plasma frequency and Fermi velocity", "method": {"name": "r²SCAN", "program": "The DFT code and BoltzTraP2 26.3.1", "known_error": "In our tests on 28 metals, its plasma frequencies missed the measured ones by 13% in the median and were mostly too high, most of all in the magnets Fe and FeSn, at 1.7 and 2.6 times the measured."}, "notes": ["BoltzTraP2 interpolated the bands from 416 irreducible k-points. The sums over the Fermi surface are at 300 K, without spin–orbit coupling. The plasma frequency is Drude's, unscreened. All electrons are taken to have one mean free path λ, which isn't calculated. Correlations that make electrons heavier are left out."], "structure": {"cell": {"a": 5.261, "b": 3.689, "c": 6.979, "beta": 103.39}, "sites": [["Mg", "2e", 0.1692, 0.25, 0.1853], ["In", "2e", 0.7427, 0.25, 0.4624], ["Si", "2e", 0.6355, 0.25, 0.0644]], "relaxed_in": "r²SCAN", "starting_structure": "a calculated one from the Alexandria database"}, "values": {"plasma_frequency_eV": 4.92, "rms_fermi_velocity_1e5_m_per_s": 8.77, "resistivity_times_mean_free_path_1e-16_ohm_m2": 19.8, "lowest_plasma_frequency_eV": 2.44, "highest_plasma_frequency_eV": 5.89, "resistivity_times_mean_free_path_along_best_axis_1e-16_ohm_m2": 13.9, "resistivity_times_mean_free_path_along_worst_axis_1e-16_ohm_m2": 62.0}, "ground_state": {"method": "r²SCAN", "program": "dft", "energy_above_hull_meV_per_atom": 81, "magnetic_order": "none"}, "notes_on_the_results": {"notes": ["The plasma frequency is 5.89 eV along b, 5.66 at 7° from a and 2.44 at 7° from the normal to the ab plane, with a root mean square of 4.92. On their own k-mesh, these sums have 0.26 states per eV and atom at the Fermi level.", "The resistivity times λ is 13.9 × 10⁻¹⁶ Ω m² along b, 15.8 at 7° from a and 62.0 at 7° from the normal to the ab plane, with a harmonic mean of 19.8."]}, "run_times": {"this_property": ["r²SCAN single point with band energies (6 atoms, 336 k-points, bands at 160 k-points): 9 s on 4 vCPUs (AMD EPYC).", "r²SCAN single point with band energies, 2 runs (6 atoms, 336 k-points): 9 s (bands at 416 k-points) and 14 s (bands at 320 k-points) on 16 vCPUs (AMD EPYC).", "BoltzTraP2, band interpolation and Boltzmann transport, 2 runs (6 atoms, 5 bands): 10 s (160 irreducible k-points) and 12 s (416 irreducible k-points) on 4 vCPUs (Intel Xeon).", "Together these used 8.2 vCPU-minutes."]}}